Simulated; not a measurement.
{"formula": "Ba2GaWO6", "space_group": "R-3m", "property": "magnetic ordering temperature, exchange couplings and magnons", "method": {"name": "r²SCAN+U (U = 3 eV on W) fit to collinear orders' energies, with a classical Monte Carlo", "program": "The DFT code and UppASD 6.0.2", "known_error": "On oxides and fluorides with a U it was mostly too low, and came within a quarter of the measured ordering temperature for 7 of 9 in our first test but only 1 of 11 in a second, where it gave 0.1 to 2 times the measured one, and it was far too high for a ferromagnetic iodide."}, "notes": ["The couplings are from the energies of collinear orders, with the relaxed crystal held. 11 runs were made, in cells of up to 40 atoms. The k-meshes have 16 to 32 points.", "The Curie–Weiss temperature is much rougher than an ordering temperature, and can have the wrong sign where couplings compete.", "A coupling's neighbours are the number of such pairs that an atom of its first site has, on average.", "With the same couplings, quantum spins S would have mean-field and Curie–Weiss temperatures (S + 1)/S times as large as these classical ones.", "With a U the couplings and magnons may still be too strong. Classical spins order too low, which can hide that in the temperature.", "An element's sites are numbered as they come in the structure.", "The values leave out spin–orbit coupling.", "The remaining notes are on the crystal's structure and ground state.", "The gap in r²SCAN+U may be too narrow, but a U on Mo or W can also open a gap in a crystal that is really a metal.", "The magnetic orders were compared without spin–orbit coupling, which is strong on W, and can change which is lowest.", "r²SCAN+U can choose the wrong magnetic order, or give one to a crystal that really has none.", "A U can give moments to a compound with one d electron that really has none, as it does the metal SrVO₃, and VO₂, whose ions really pair."], "caution": "Some of these results are doubtful; see the notes after them.", "structure": {"cell": {"a": 5.806, "c": 28.214}, "sites": [["Ba", "6c", 0, 0, 0.1278], ["Ba", "6c", 0, 0, 0.2832], ["Ga", "6c", 0, 0, 0.405], ["W", "3a", 0, 0, 0], ["W", "3b", 0, 0, 0.5], ["O", "18h", 0.1534, 0.8466, 0.4565], ["O", "18h", 0.1647, 0.8353, 0.0388]], "relaxed_in": "r²SCAN+U (U = 3 eV on W)", "starting_structure": "a calculated one from the Alexandria database"}, "values": {"curie_temperature_K": 4.7, "mean_field_temperature_K": 7.8, "curie_weiss_temperature_K": 7.5, "model_keeps_the_order": true, "magnon_bandwidth_meV": 10, "spin_wave_stiffness_meV_Å2": 9.1, "exchange_stiffness_pJ_per_m": 0.03, "mean_spins_with_what_they_induce_μB": {"W1": 1.0, "W2": 1.0}, "chief_couplings": [{"pair": "W1–W2", "distance_Å": 5.77, "neighbours": 6, "J_meV": 0.43}, {"pair": "W1–W1", "distance_Å": 5.81, "neighbours": 6, "J_meV": -0.22}]}, "ground_state": {"method": "r²SCAN+U", "program": "dft", "energy_above_hull_meV_per_atom": 86, "magnetic_order": "ferromagnetic"}, "notes_on_the_results": {"notes": ["They are fitted to E = −Σ J e·e over pairs of unit vectors, so a positive J favours parallel spins. There are 4 couplings, out to 8.2 Å, which take in those of longer bonds. Of the couplings, 2 are too small to tell from none, and taken as none. The fit misses the energies by 0.12 meV per spin, where those energies span 2.7 meV per spin. So large a misfit could hide weak couplings that matter, so the results are rough.", "All of one atom's couplings add up to: W1 +1.29, W2 +2.60 meV.", "In the model this order is stable against every small turn, so no spiral, canting or other order lies lower.", "The magnons are from linear spin-wave theory without anisotropy. Their stiffness is the geometric mean of three principal values that run from 3.6 to 57 meV Å².", "The remaining notes are on the crystal's structure and ground state.", "The lowest calculated mixture of competing phases rests on the fitted energy of W, with which that metal's compounds are usually off by 0.1 eV for each of its atoms, and seldom by over 0.3. Alloys and other metal-rich compounds of W are left out in r²SCAN+U, and one of them might lower the mixture."]}, "run_times": {"this_property": ["r²SCAN+U single point, 4 runs (spin-polarised): from 14 s (20 atoms, 32 k-points) to 26 s (40 atoms, 16 k-points) on 4 vCPUs (AMD EPYC), summing to 81 s.", "r²SCAN+U single point, 7 runs (40 atoms, 16 k-points, spin-polarised): 16 to 18 s each on 16 vCPUs (AMD EPYC), summing to 2.0 min.", "UppASD, classical Heisenberg Monte Carlo temperature scan with the model's ground state and spin waves (2 spins and 9 couplings per cell, supercells of some thousands of spins): 21 s on 16 vCPUs (AMD EPYC).", "Together these used 44 vCPU-minutes."]}}